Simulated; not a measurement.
{"formula": "LiSr3FeO6", "space_group": "R-3c", "property": "effective masses", "method": {"name": "r²SCAN+U without spin–orbit coupling or phonons, as the bare bands' conductivity masses, averaged over each edge's carriers at 300 K", "program": "The DFT code and BoltzTraP2 26.3.1"}, "notes": ["A carrier's mass is the harmonic mean over directions.", "The distance to the next band is the least at one k-point, among the states within 0.1 eV of the edge.", "The moments are held in their order, which a real crystal may have lost at 300 K. Another order, even of nearly the same energy, can halve or double a heavy mass.", "These masses can depend strongly on the U, and with the same U two codes differed by a quarter in one of our tests. Real carriers in such a crystal may hop as small polarons, which are left out.", "Coordinates of k are in the reciprocal axes of the conventional cell.", "The remaining notes are on the crystal's structure and ground state.", "In our tests on oxides, the gap in r²SCAN with a U missed measured ones by 0.5 eV on average, and was about as often too wide as too narrow.", "r²SCAN+U can choose the wrong magnetic order, or give one to a crystal that really has none."], "caution": "Some of these results are doubtful; see the notes after them.", "values": {"electron_mass_mₑ": 5.9, "electron_masses_by_direction_mₑ": {"in the ab plane": 5.8, "along c": 6.1}, "electron_density_of_states_mass_mₑ": 11, "effective_density_of_conduction_states_at_300_K_per_cm3": 9.2e+20, "conduction_bottom_at": "Γ", "distance_to_the_next_conduction_band_of_its_spin_eV": 0.0, "hole_mass_mₑ": 3.1, "hole_masses_by_direction_mₑ": {"in the ab plane": 4.3, "along c": 2.0}, "hole_density_of_states_mass_mₑ": 6.7, "effective_density_of_valence_states_at_300_K_per_cm3": 4.4e+20, "valence_top_at": "zone-boundary point k = (0.5, 0.5, 0)", "distance_to_the_next_valence_band_of_its_spin_eV": 0.0}, "structure": {"cell": {"a": 9.501, "c": 10.916}, "sites": [["Li", "6a", 0, 0, 0.25], ["Sr", "18e", 0.3598, 0, 0.25], ["Fe", "6b", 0, 0, 0], ["O", "36f", 0.0194, 0.1684, 0.3974]], "relaxed_in": "r²SCAN+U (U = 2.5 eV on Fe)", "starting_structure": "a guess, made by putting other elements into another crystal's structure, and relaxing or resizing it with learned potentials"}, "ground_state": {"method": "r²SCAN+U", "program": "dft", "energy_above_hull_meV_per_atom": 0, "magnetic_order": "antiferromagnetic"}, "notes_on_the_results": {"notes": ["Two bands of one spin meet at the conduction bottom, to within 5 meV.", "The gap of these bands, 1.62 eV, is well under HSE06's, 2.73, but HSE06 can overstate the gaps of such compounds, so either may be the nearer."], "on_the_method": {"known_error": "We have no test on magnets or on bands as narrow as its electrons' and holes', whose masses depend strongly on the functional and the U, and whose real carriers often hop as small polarons."}}, "run_times": {"this_property": ["r²SCAN+U single point with band energies, 5 runs (22 atoms, 128 k-points, spin-polarised): from 16 s (bands at 35 k-points) to 47 s (bands at 320 k-points) on 16 vCPUs, summing to 2.9 min.", "BoltzTraP2, band interpolation and Boltzmann transport (22 atoms, 16 bands, 529 irreducible k-points): 9 s on 4 vCPUs (AMD EPYC).", "Together these used 47 vCPU-minutes."]}}